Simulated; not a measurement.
{"formula": "W5Mo", "space_group": "C2/m", "property": "Bader charges", "method": {"name": "r²SCAN, with Bader's analysis of the density", "program": "our DFT code", "known_error": "In our tests on over 100 crystals, our DFT code's and VASP's mean charges of an element differed by 0.01 e in the median, and by about 0.3 e at most, in perchlorates, where our DFT code's match a calculation with all the electrons."}, "notes": ["A Bader charge is not an oxidation state: in a salt it's usually smaller, and in an alloy it also counts how the atoms share the space.", "Our own script averages the atoms' charges, and gives any maximum of the density on a bond between two like atoms of a non-metal or metalloid to those atoms.", "Electrons between the atoms, as in an electride, count as an atom's unless the density has a maximum there.", "The values leave out spin–orbit coupling."], "structure": {"cell": {"a": 10.012, "b": 3.165, "c": 6.332, "beta": 108.42}, "sites": [["W", "2a", 0, 0, 0], ["W", "4i", 0.3332, 0, 0.1669], ["W", "4i", 0.3336, 0, 0.6665], ["Mo", "2c", 0, 0, 0.5]], "relaxed_in": "r²SCAN", "starting_structure": "a calculated one from the Alexandria database"}, "values": {"mean_charges_e": {"W": -0.03, "Mo": 0.13}, "mean_basin_volumes_Å3": {"W": 16.1, "Mo": 14.8}}, "ground_state": {"method": "r²SCAN", "program": "our DFT code", "energy_above_hull_meV_per_atom": 8, "magnetic_order": "none"}, "run_times": {"this_property": ["Our DFT code, r²SCAN single point with Bader charges (6 atoms, 972 k-points): 61 s on 4 vCPUs (Intel Xeon)."]}}